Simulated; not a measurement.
{"formula": "NaMgPSO3·9H2O", "space_group": "P2_1", "property": "band gap under pressure", "method": {"name": "r²SCAN+rVV10, from cells of slightly less and more volume with the shape and atoms relaxed, at 0 K", "program": "dft", "known_error": "In our tests of r²SCAN on nine mostly stiff crystals without moments, the gap's dE/d ln V was on average 1.0 eV from the measured one and its dE/dP 7 meV per GPa, though a soft crystal's error per GPa can be many times that."}, "notes": ["Its molecules, chains or layers are only weakly bound to one another, so the modulus, and any slope per GPa, is rough.", "The remaining notes are on the crystal's structure and ground state.", "The gap in r²SCAN+rVV10 is typically 20 to 30% too narrow, by our tests."], "values": {"gap_slope_with_pressure_meV_per_GPa": 155, "gap_slope_with_log_volume_eV": -5.35, "least_direct_gap_slope_with_log_volume_eV": -5.36, "hydrostatic_bulk_modulus_GPa": 34.6}, "structure": {"cell": {"a": 6.226, "b": 12.155, "c": 8.657, "beta": 110.64}, "sites": [["Na", "2a", 0.0459, -0.0001, 0.1115], ["Mg", "2a", 0.3638, 0.5607, 0.7356], ["H", "2a", 0.0112, 0.779, 0.1752], ["H", "2a", 0.0078, 0.0339, 0.7625], ["H", "2a", 0.043, 0.9868, 0.4749], ["H", "2a", 0.0653, 0.708, 0.7942], ["H", "2a", 0.0761, 0.3831, 0.6337], ["H", "2a", 0.1262, 0.6888, 0.4689], ["H", "2a", 0.1385, 0.3655, 0.2461], ["H", "2a", 0.2208, 0.7846, 0.1184], ["H", "2a", 0.2464, 0.5347, 0.2412], ["H", "2a", 0.2609, 0.2882, 0.4028], ["H", "2a", 0.283, 0.6832, 0.952], ["H", "2a", 0.2807, 0.2062, 0.1791], ["H", "2a", 0.3625, 0.1827, 0.0306], ["H", "2a", 0.3846, 0.6928, 0.4875], ["H", "2a", 0.4106, 0.9958, 0.4554], ["H", "2a", 0.4503, 0.3741, 0.9297], ["H", "2a", 0.458, 0.8895, 0.3692], ["H", "2a", 0.4976, 0.9771, 0.9496], ["P", "2a", 0.346, 0.2075, 0.7115], ["O", "2a", 0.0742, 0.4649, 0.6298], ["O", "2a", 0.0651, 0.8114, 0.0918], ["O", "2a", 0.0935, 0.5049, 0.1833], ["O", "2a", 0.0983, 0.248, 0.6672], ["O", "2a", 0.1644, 0.2889, 0.2848], ["O", "2a", 0.1785, 0.6503, 0.8494], ["O", "2a", 0.2777, 0.6571, 0.5338], ["O", "2a", 0.3403, 0.1472, 0.126], ["O", "2a", 0.4237, 0.454, 0.9358], ["O", "2a", 0.4215, 0.9693, 0.3513], ["O", "2a", 0.4549, 0.2604, 0.5952], ["O", "2a", 0.4869, 0.2391, 0.8918], ["S", "2a", 0.3486, 0.0387, 0.6908]], "relaxed_in": "r²SCAN+rVV10", "starting_structure": "a calculated one from the Materials Cloud three-dimensional crystals database, as copied in the data set Massive Atomic Diversity"}, "ground_state": {"method": "r²SCAN+rVV10", "program": "dft", "energy_above_hull_meV_per_atom": 3, "band_gap_eV": 4.72, "magnetic_order": "none"}, "notes_on_the_results": {"notes": ["With 2% less and more volume (steps of 0.02 in ln V), and the shape and atoms relaxed, the pressure changes by +0.72 and −0.67 GPa, which is a bulk modulus of 34.6 GPa. Each 1% of volume changes a by 0.37%, b by 0.50% and c by 0.18%, and the angles too.", "The r²SCAN+rVV10 gap changes by +106 meV when squeezed and by −108 meV when stretched, so dE/d ln V is −5.35 eV and dE/dP is 154.5 meV per GPa.", "The gap stays direct, so the least direct gap has nearly the same slope."]}, "run_times": {"this_property": ["r²SCAN+rVV10 relaxation in a fixed cell, 9 runs (68 atoms, 81 k-points): from 81 s (1 step) to 4.3 min (8 steps) on 16 vCPUs (Intel Xeon), summing to 23 min.", "r²SCAN+rVV10 single point with band energies, 3 runs (68 atoms, 20 k-points, bands at 29 k-points): 35 to 59 s each on 16 vCPUs (Intel Xeon), summing to 2.2 min.", "Together these used 6.7 vCPU-hours."]}}